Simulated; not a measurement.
{"series": "Core levels of the products of the adsorption of TaF5 on bare silicides and aluminides", "what_changes": "the compound", "about": "These values are gathered from the members' own records, and the series may have further members that aren't given here. A pair of members is compared in the methods that have both. The methods disagree on it if two put it in opposite orders, each by more than any stated margin, and it's otherwise too close to tell if one is within that margin. Signs are counted likewise. A percentage is null where the mean size is within the margin. Agreement between methods doesn't show that they're right.", "quantities": [{"quantity": "Ta 4f7/2 binding energy from the Fermi level, in eV", "methods_and_checks": ["Plane-wave PAW DFT in VASP 6.6.1, as the difference of total energies with and without a core hole, corrected on a surface for the hole's periodic images. Each functional takes the same structure, which r²SCAN+rVV10 in our DFT code relaxed, mostly from a learned potential's proposal. Each element's binding energies are tied to one measured line, so the functionals' agreement on their size shows little, and it's their changes between members that test them. The runs have a frozen core, and on our test molecules r²SCAN's 2p shifts of Al, Si, P and S were on average 6 to 7% larger than all-electron PySCF's, by up to 0.6 eV, and some metals' were off by as large a share or more. A small shift whose initial- and final-state parts nearly cancel can be off by a larger one. A member with unlike atoms of an element gives the sort that its note names. Unless the quantity names an element, that atom can be of another element from one member to the next, as the one that binds comes first. Outside metals each face has its own zero, its vacuum level, so a change of binding energy between faces includes that of their potentials, and spectra wouldn't show it as it stands. Members can differ in their site and coverage, and their own records have the known errors."], "members": [{"member": "bare C54-TiSi₂(001)", "note": "4f7/2 of Ta in F4Ta, bonded to 4 F, and to 2 Si of the surface; its sort is unchecked against measurements", "r²SCAN": 24.54, "RPBE": 24.35, "PBEsol": 24.29}, {"member": "bare NiSi(010), in the setting Pnma, whose b is the shortest axis", "note": "4f7/2 of Ta in F4Ta, bonded to 4 F, and to Si of the surface; its sort is unchecked against measurements", "r²SCAN": 25.41, "RPBE": 25.15, "PBEsol": 25.08}], "agreement": {"margin": 0.1, "all methods": {"on_each_member's_sign": {"agree": 2, "disagree": 0}, "on_each_pair's_order": {"agree": 1, "disagree": 0}}, "RPBE against r²SCAN": {"on_each_member's_sign": {"agree": 2, "disagree": 0}, "on_each_pair's_order": {"agree": 1, "disagree": 0}, "mean_difference": -0.225, "mean_absolute_difference_as_percent_of_the_mean_size": 0.9, "mean_absolute_difference_in_changes_between_members_as_percent_of_their_mean_size": 8.0}, "PBEsol against r²SCAN": {"on_each_member's_sign": {"agree": 2, "disagree": 0}, "on_each_pair's_order": {"agree": 1, "disagree": 0}, "mean_difference": -0.29, "mean_absolute_difference_as_percent_of_the_mean_size": 1.2, "mean_absolute_difference_in_changes_between_members_as_percent_of_their_mean_size": 9.2}}}, {"quantity": "shift from free TaF5's Ta bonded to 5 F, in eV", "methods_and_checks": ["Plane-wave PAW DFT in VASP 6.6.1, as the difference of total energies with and without a core hole, corrected on a surface for the hole's periodic images. Each functional takes the same structure, which r²SCAN+rVV10 in our DFT code relaxed, mostly from a learned potential's proposal. Each element's binding energies are tied to one measured line, so the functionals' agreement on their size shows little, and it's their changes between members that test them. The runs have a frozen core, and on our test molecules r²SCAN's 2p shifts of Al, Si, P and S were on average 6 to 7% larger than all-electron PySCF's, by up to 0.6 eV, and some metals' were off by as large a share or more. A small shift whose initial- and final-state parts nearly cancel can be off by a larger one. A member with unlike atoms of an element gives the sort that its note names. Unless the quantity names an element, that atom can be of another element from one member to the next, as the one that binds comes first. Outside metals each face has its own zero, its vacuum level, so a change of binding energy between faces includes that of their potentials, and spectra wouldn't show it as it stands. Members can differ in their site and coverage, and their own records have the known errors."], "members": [{"member": "bare C54-TiSi₂(001)", "note": "4f7/2 of Ta in F4Ta, bonded to 4 F, and to 2 Si of the surface; counted from free TaF5's Ta bonded to 5 F; its sort is unchecked against measurements", "r²SCAN": -7.68, "RPBE": -7.32, "PBEsol": -7.2}, {"member": "bare NiSi(010), in the setting Pnma, whose b is the shortest axis", "note": "4f7/2 of Ta in F4Ta, bonded to 4 F, and to Si of the surface; counted from free TaF5's Ta bonded to 5 F; its sort is unchecked against measurements", "r²SCAN": -5.85, "RPBE": -5.64, "PBEsol": -5.52}], "agreement": {"margin": 0.1, "all methods": {"on_each_member's_sign": {"agree": 2, "disagree": 0}, "on_each_pair's_order": {"agree": 1, "disagree": 0}}, "RPBE against r²SCAN": {"on_each_member's_sign": {"agree": 2, "disagree": 0}, "on_each_pair's_order": {"agree": 1, "disagree": 0}, "mean_difference": 0.285, "mean_absolute_difference_as_percent_of_the_mean_size": 4.2, "mean_absolute_difference_in_changes_between_members_as_percent_of_their_mean_size": 8.2}, "PBEsol against r²SCAN": {"on_each_member's_sign": {"agree": 2, "disagree": 0}, "on_each_pair's_order": {"agree": 1, "disagree": 0}, "mean_difference": 0.405, "mean_absolute_difference_as_percent_of_the_mean_size": 6.0, "mean_absolute_difference_in_changes_between_members_as_percent_of_their_mean_size": 8.2}}}, {"quantity": "F 1s binding energy from the Fermi level, in eV", "methods_and_checks": ["Plane-wave PAW DFT in VASP 6.6.1, as the difference of total energies with and without a core hole, corrected on a surface for the hole's periodic images. Each functional takes the same structure, which r²SCAN+rVV10 in our DFT code relaxed, mostly from a learned potential's proposal. Each element's binding energies are tied to one measured line, so the functionals' agreement on their size shows little, and it's their changes between members that test them. The runs have a frozen core, and on our test molecules r²SCAN's 2p shifts of Al, Si, P and S were on average 6 to 7% larger than all-electron PySCF's, by up to 0.6 eV, and some metals' were off by as large a share or more. A small shift whose initial- and final-state parts nearly cancel can be off by a larger one. A member with unlike atoms of an element gives the sort that its note names. Unless the quantity names an element, that atom can be of another element from one member to the next, as the one that binds comes first. Outside metals each face has its own zero, its vacuum level, so a change of binding energy between faces includes that of their potentials, and spectra wouldn't show it as it stands. Members can differ in their site and coverage, and their own records have the known errors."], "members": [{"member": "bare C54-TiSi₂(001)", "note": "1s of F, bonded to Ti of the surface; its sort is unchecked against measurements", "r²SCAN": 683.65, "RPBE": 683.62, "PBEsol": 683.73}, {"member": "bare NiSi(010), in the setting Pnma, whose b is the shortest axis", "note": "1s of F in F4Ta, bonded to Ta, and to Si of the surface; its sort is unchecked against measurements", "r²SCAN": 686.39, "RPBE": 686.24, "PBEsol": 686.34}], "agreement": {"margin": 0.1, "all methods": {"on_each_member's_sign": {"agree": 2, "disagree": 0}, "on_each_pair's_order": {"agree": 1, "disagree": 0}}, "RPBE against r²SCAN": {"on_each_member's_sign": {"agree": 2, "disagree": 0}, "on_each_pair's_order": {"agree": 1, "disagree": 0}, "mean_difference": -0.09, "mean_absolute_difference_as_percent_of_the_mean_size": 0.0, "mean_absolute_difference_in_changes_between_members_as_percent_of_their_mean_size": 4.4}, "PBEsol against r²SCAN": {"on_each_member's_sign": {"agree": 2, "disagree": 0}, "on_each_pair's_order": {"agree": 1, "disagree": 0}, "mean_difference": 0.015, "mean_absolute_difference_as_percent_of_the_mean_size": 0.0, "mean_absolute_difference_in_changes_between_members_as_percent_of_their_mean_size": 4.7}}}, {"quantity": "shift from free TaF5's F bonded to Ta, in eV", "methods_and_checks": ["Plane-wave PAW DFT in VASP 6.6.1, as the difference of total energies with and without a core hole, corrected on a surface for the hole's periodic images. Each functional takes the same structure, which r²SCAN+rVV10 in our DFT code relaxed, mostly from a learned potential's proposal. Each element's binding energies are tied to one measured line, so the functionals' agreement on their size shows little, and it's their changes between members that test them. The runs have a frozen core, and on our test molecules r²SCAN's 2p shifts of Al, Si, P and S were on average 6 to 7% larger than all-electron PySCF's, by up to 0.6 eV, and some metals' were off by as large a share or more. A small shift whose initial- and final-state parts nearly cancel can be off by a larger one. A member with unlike atoms of an element gives the sort that its note names. Unless the quantity names an element, that atom can be of another element from one member to the next, as the one that binds comes first. Outside metals each face has its own zero, its vacuum level, so a change of binding energy between faces includes that of their potentials, and spectra wouldn't show it as it stands. Members can differ in their site and coverage, and their own records have the known errors."], "members": [{"member": "bare C54-TiSi₂(001)", "note": "1s of F, bonded to Ti of the surface; counted from free TaF5's F bonded to Ta (the mean of 5 such atoms, at 693.10 eV in r²SCAN, which lie from 692.56 to 693.46); its sort is unchecked against measurements", "r²SCAN": -5.69, "RPBE": -5.6, "PBEsol": -5.51}, {"member": "bare NiSi(010), in the setting Pnma, whose b is the shortest axis", "note": "1s of F in F4Ta, bonded to Ta, and to Si of the surface; counted from free TaF5's F bonded to Ta (the mean of 5 such atoms, at 693.10 eV in r²SCAN, which lie from 692.56 to 693.46); its sort is unchecked against measurements", "r²SCAN": -1.99, "RPBE": -2.1, "PBEsol": -2.01}], "agreement": {"margin": 0.1, "all methods": {"on_each_member's_sign": {"agree": 2, "disagree": 0}, "on_each_pair's_order": {"agree": 1, "disagree": 0}}, "RPBE against r²SCAN": {"on_each_member's_sign": {"agree": 2, "disagree": 0}, "on_each_pair's_order": {"agree": 1, "disagree": 0}, "mean_difference": -0.01, "mean_absolute_difference_as_percent_of_the_mean_size": 2.6, "mean_absolute_difference_in_changes_between_members_as_percent_of_their_mean_size": 5.4}, "PBEsol against r²SCAN": {"on_each_member's_sign": {"agree": 2, "disagree": 0}, "on_each_pair's_order": {"agree": 1, "disagree": 0}, "mean_difference": 0.08, "mean_absolute_difference_as_percent_of_the_mean_size": 2.6, "mean_absolute_difference_in_changes_between_members_as_percent_of_their_mean_size": 5.4}}}, {"quantity": "shift from the substrate's own line, of a surface atom that the species has changed, in eV", "methods_and_checks": ["Plane-wave PAW DFT in VASP 6.6.1, as the difference of total energies with and without a core hole, corrected on a surface for the hole's periodic images. Each functional takes the same structure, which r²SCAN+rVV10 in our DFT code relaxed, mostly from a learned potential's proposal. Each element's binding energies are tied to one measured line, so the functionals' agreement on their size shows little, and it's their changes between members that test them. The runs have a frozen core, and on our test molecules r²SCAN's 2p shifts of Al, Si, P and S were on average 6 to 7% larger than all-electron PySCF's, by up to 0.6 eV, and some metals' were off by as large a share or more. A small shift whose initial- and final-state parts nearly cancel can be off by a larger one. A member with unlike atoms of an element gives the sort that its note names. Unless the quantity names an element, that atom can be of another element from one member to the next, as the one that binds comes first. Outside metals each face has its own zero, its vacuum level, so a change of binding energy between faces includes that of their potentials, and spectra wouldn't show it as it stands. Members can differ in their site and coverage, and their own records have the known errors."], "members": [{"member": "bare C54-TiSi₂(001)", "note": "2p3/2 of surface Ti bonded to 8 Si, and to F of the species; its sort is unchecked against measurements", "r²SCAN": 0.82, "RPBE": 0.75, "PBEsol": 0.76}, {"member": "bare NiSi(010), in the setting Pnma, whose b is the shortest axis", "note": "2p3/2 of surface Si bonded to 4 Ni and Si, and to F of the species; its sort is unchecked against measurements", "r²SCAN": 0.52, "RPBE": 0.45, "PBEsol": 0.45}], "agreement": {"margin": 0.1, "all methods": {"on_each_member's_sign": {"agree": 2, "disagree": 0}, "on_each_pair's_order": {"agree": 1, "disagree": 0}}, "RPBE against r²SCAN": {"on_each_member's_sign": {"agree": 2, "disagree": 0}, "on_each_pair's_order": {"agree": 1, "disagree": 0}, "mean_difference": -0.07, "mean_absolute_difference_as_percent_of_the_mean_size": 10.4, "mean_absolute_difference_in_changes_between_members_as_percent_of_their_mean_size": 0.0}, "PBEsol against r²SCAN": {"on_each_member's_sign": {"agree": 2, "disagree": 0}, "on_each_pair's_order": {"agree": 1, "disagree": 0}, "mean_difference": -0.065, "mean_absolute_difference_as_percent_of_the_mean_size": 9.7, "mean_absolute_difference_in_changes_between_members_as_percent_of_their_mean_size": 3.3}}}]}